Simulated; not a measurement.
{"formula": "CaMg11Ag", "space_group": "C2/m", "property": "orbital make-up of the electronic states", "method": {"name": "r²SCAN, with Löwdin's projections of the states", "program": "our DFT code", "known_error": "In our tests on 61 crystals, our DFT code and VASP agreed within 0.05 eV on a centre and 1 point on a share nine times in ten, but another choice of orbitals often changes a share by 10 to 60% of itself, and typically moves a centre by 0.1 eV, or by 0.3 for an early metal's d and 0.7 for a metal's p."}, "notes": ["Our DFT code projects the states on free atoms' orbitals, made orthogonal by Löwdin's method, and our own script averages over energy, so counts and shares are approximate.", "A shell's centre is the mean energy of the middle 80% of its filled states, over all its element's atoms, and its marks are the means around their 10% and 90% points. Its count includes its share of the bonds, so a formally empty shell has one too.", "Energies are from the Fermi level, and states are counted down to −12 eV. A shell may have gaps between its marks, so its centre is a mean and needn't be a level. Weight in a distant band can pull a mark far out, and the centre too.", "Densities of states are of both spins, and are converged to about 5%, except beside narrow peaks and in dips. Those at the Fermi level are averaged over about 0.1 eV, so beside a steep edge they take in its tail.", "The empty d shell of Ca is projected on for the shares, and not for the counts.", "The d shell of Ca is wide enough to take in part of the neighbours' states, so its weight at the Fermi level can be too high."], "caution": "Some of these results are doubtful; see the notes after them.", "values": {"filled_shells": {"Ag 4d": {"electrons_per_atom": 9.9, "centre_eV": -5.29, "lower_mark_eV": -5.5, "upper_mark_eV": -4.9}}, "states_at_the_fermi_level_per_eV_per_atom": 0.48, "mean_states_per_eV_per_atom_in_ranges_from_the_fermi_level": {"−1.5 to 0 eV": 0.43, "−0.3 to 0 eV": 0.51, "0 to 0.3 eV": 0.37, "0 to 1.5 eV": 0.36}, "shares_at_the_fermi_level_percent": {"Ca 3d": 17, "Ag 4d": 1, "the rest": 82}, "states_at_the_fermi_level_per_eV_per_atom_of_its_element": {"Ca 3d": 1.09, "Ag 4d": 0.032}}, "structure": {"cell": {"a": 5.768, "b": 14.526, "c": 7.745, "beta": 110.81}, "sites": [["Ca", "2a", 0, 0, 0], ["Mg", "2c", 0, 0, 0.5], ["Mg", "4e", 0.25, 0.25, 0], ["Mg", "8j", 0.1, 0.3948, 0.2191], ["Mg", "8j", 0.1807, 0.173, 0.3573], ["Ag", "2d", 0, 0.5, 0.5]], "relaxed_in": "r²SCAN", "starting_structure": "a calculated one from the Alexandria database"}, "ground_state": {"method": "r²SCAN", "program": "our DFT code", "energy_above_hull_meV_per_atom": 14, "magnetic_order": "none"}, "notes_on_the_results": {"notes": ["Within 1.5 eV of the Fermi level the density of states, per eV and atom and averaged over about 0.1 eV, is highest (0.52) at −0.15 eV. Within 1.5 eV of the Fermi level it is lowest (0.32) at +0.65 eV.", "The rest of the states lies in shells that aren't named, such as most elements' outer s, or in no orbital, as between the atoms. At the Fermi level it is so large that the named shells are a poor description. Most metals' empty p shells aren't projected on, so their neighbours' counts and shares take in part of that weight."]}, "run_times": {"this_property": ["Our DFT code, r²SCAN single point with density of states, 2 runs (13 atoms, 245 k-points, 1,521-point k-mesh for the density of states): 46 to 55 s each on 16 vCPUs (AMD EPYC).", "Of these, the runs added for the analysis of the shells (methods run: r²SCAN) used 15 vCPU-minutes.", "Of these, the runs added for the analysis of the Fermi level (methods run: r²SCAN) used 12 vCPU-minutes.", "A calculation may also rest on runs that weren't added for it."]}}